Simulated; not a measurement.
{"formula": "CaMn(CO3)2", "space_group": "R-3", "property": "surface energy and band edges", "of": {"face": "(0 0 0 1)", "termination": "half a plane of Mn, with CO3 at 1.29 Å beneath it as cut"}, "method": {"name": "r²SCAN+U (U = 1.7 eV on Mn) on a slab, with HSE06 for the band edges that are marked so", "program": "dft", "known_error": "Magnets with a gap are untested, and on ten faces of other crystals ionisation energies were on average 0.8 eV too low in r²SCAN and 0.4 eV off in HSE06, and up to 1.7 and 1.1 too low. No slab in those tests had a U."}, "notes": ["The slab was started in the crystal's magnetic order, and no other was tried at the face.", "The band edges are the crystal's own, and leave out the face's states in the gap.", "The moments are sizes, for each element's outermost atoms, however deep those lie. Each is within a sphere whose radius is about 0.4 of its atom's shortest bond, so a change in that bond at the face changes the value by that alone.", "The cut leaves half of one plane on each side, and a face that ends in a whole plane can have very different values.", "The cut breaks 14.5 Mn–O (2.19 Å) bonds per nm², for the two new faces together.", "With a U, the d or f electrons at a face may have several states, and no other was sought.", "The slab is bare and stoichiometric. A learned potential (PET-OMat) chose its cut and starting positions, from which r²SCAN+U relaxed it, with its middle held. A reconstruction may have been missed.", "The remaining notes are on the crystal's structure and ground state.", "In our tests on oxides of divalent Mn or Ni, the gap in r²SCAN with a U was mostly too narrow, by up to 1.8 eV.", "r²SCAN+U can choose the wrong magnetic order, or give one to a crystal that really has none."], "caution": "Some of these results are doubtful; see the notes after them.", "values": {"surface_energy_J_per_m2": 0.88, "ionisation_energy_eV": 5.25, "electron_affinity_eV": 0.79, "ionisation_energy_hse06_eV": 5.99, "electron_affinity_hse06_eV": 0.41, "gap_at_face_eV": 3.13, "filled_surface_states_above_valence_top_eV": 0.29, "empty_surface_states_below_conduction_bottom_eV": 1.04, "tensile_surface_stress_averaged_over_directions_N_per_m": -1.3, "outer_atoms_move_out_from_slab_middle_A": {"Mn": -0.63}, "moment_within_spheres_of_topmost_atoms_μB": {"Mn": 4.01}, "their_moment_within_spheres_in_the_crystal_μB": {"Mn": 4.3}}, "structure": {"cell": {"a": 4.891, "c": 16.289}, "sites": [["Ca", "3a", 0, 0, 0], ["Mn", "3b", 0, 0, 0.5], ["C", "6c", 0, 0, 0.2454], ["O", "18f", 0.0195, 0.2722, 0.2462]], "relaxed_in": "r²SCAN+U (U = 1.7 eV on Mn)", "starting_structure": "a calculated one from the Open Quantum Materials Database", "slab": {"atoms": 60, "thickness_A": 16.3, "surface_cell": {"a": 4.89, "b": 8.47, "gamma": 90.0}}}, "ground_state": {"method": "r²SCAN+U", "program": "dft", "energy_above_hull_meV_per_atom": 0, "magnetic_order": "antiferromagnetic"}, "notes_on_the_results": {"notes": ["The surface stress isn't converged with thickness: a thinner slab gives -1.6 N/m.", "Another cut of this face gives 0.83 J/m²."]}, "run_times": {"this_property": ["The learned potential PET-OMat, first guess at the structure, which DFT may not use (20 atoms): 10 s on 4 vCPUs (AMD EPYC).", "The learned potential PET-OMat, screening and relaxations of candidate slabs, 4 runs: from 1.7 min (at most 96 atoms, 1 face) to 12 min (at most 200 atoms, 5 faces) on 16 vCPUs, summing to 25 min.", "r²SCAN+U relaxation in a fixed cell, 7 runs (spin-polarised, cell with vacuum): from 51 s (40 atoms, 8 k-points, 6 steps) to 1.9 min (120 atoms, 4 k-points, 5 steps) on 16 vCPUs (AMD EPYC), summing to 9.6 min.", "r²SCAN+U relaxation in a fixed cell (60 atoms, 6 k-points, spin-polarised, cell with vacuum, 6 steps): 6 s on one H100 GPU.", "r²SCAN+U single point, 13 runs (spin-polarised): from 8 s (20 atoms, 81 k-points) to 2.1 min (60 atoms, 15 k-points, cell with vacuum) on 16 vCPUs, summing to 9.6 min.", "r²SCAN+U single point, 2 runs (spin-polarised): 19 s (20 atoms, 84 k-points) and 2.2 min (60 atoms, 12 k-points, cell with vacuum) on 4 vCPUs (Intel Xeon).", "r²SCAN+U single point with band energies, 5 runs (spin-polarised): from 7 s (20 atoms, 40 k-points, bands at 1 k-point) to 3.3 min (120 atoms, 9 k-points, bands at 14 k-points, cell with vacuum) on 16 vCPUs (AMD EPYC), summing to 11 min.", "r²SCAN+U single point with band energies (20 atoms, 24 k-points, bands at 1 k-point, spin-polarised): 9 s on 4 vCPUs (AMD EPYC).", "HSE06 single point with band energies (20 atoms, 24 k-points, bands at 4 k-points, spin-polarised): 25 s on 16 vCPUs (AMD EPYC 9R45).", "HSE06 single point (80 atoms, 4 k-points, spin-polarised, cell with vacuum): 68 min on 32 vCPUs (AMD EPYC).", "HSE06 single point, 3 runs (spin-polarised, cell with vacuum): from 14 min (40 atoms, 6 k-points) to 40 min (60 atoms, 4 k-points) on 16 vCPUs, summing to 74 min.", "Together these used 71 vCPU-hours and 6 s of an H100.", "These runs were for 4 cuts of its faces together."]}}